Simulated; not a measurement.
{"formula": "LaBiCu2O2Se2", "space_group": "P4mm", "property": "relaxed structure and formation energy", "method": {"name": "r²SCAN", "program": "dft", "known_error": "On compounds other than oxides and halides in our tests, it missed measured formation enthalpies by 0.06 eV per atom and volumes by 1.6% on average. Its competing phases and elements may have used any of our builds. Put on one zero, their energies agreed within 0.13 meV per atom in nine of ten, but about one magnetic run in fifty ended in another state."}, "notes": ["A learned potential took the relaxation's first steps, and DFT finished it. No distortion of lower symmetry was looked for, except any that an order of spins or orbitals brings, so the crystal may be unstable against one.", "The values with spin–orbit coupling rest on a further run, with no atom moved. All the others leave it out. In our tests on four compounds of Pb, formation energies lay 0.12 eV per atom below measured enthalpies on average without the coupling, and 0.03 below with it.", "The hull is built from a list of measured and predicted phases of these elements, in the same method. Most of those were relaxed by a learned potential and then loosely by DFT, which in a few left the potential's cell as it was.", "In our tests the cohesive energies of 22 transition metals missed by 0.4 eV per atom on average, and a compound carries its elements' errors in proportion.", "Without spin–orbit coupling, which lowers free atoms of Tl, Pb, Bi and Po, the cohesive energy is too high.", "A label such as Se1 counts that element's sites, in the structure's order.", "Our list of phases has no other structure of this formula, so none was compared.", "r²SCAN binds monovalent Cu in oxides too weakly against divalent Cu and the metal, by about 0.1 eV for each Cu atom in our test against measurement. So it makes Cu₂O unstable against CuO and Cu, though the real one is stable.", "Its two gaps alone don't show whether spin–orbit coupling has inverted the bands.", "r²SCAN puts Cu's and Ag's filled d levels too high, so such a compound's gap is typically 0.6 to 1.1 eV too narrow, and can close.", "With spin–orbit coupling a gap in r²SCAN is usually too narrow, unless the bands are inverted, so it needn't be nearer the real one than the gap without."], "caution": "Some of these results are doubtful; see the notes after them.", "values": {"formation_energy_eV_per_atom": -1.465, "energy_above_hull_meV_per_atom": 8, "cohesive_energy_eV_per_atom": 4.56, "band_gap_eV": 0.44, "gap_is_direct": false, "least_direct_gap_eV": 0.48, "density_g_per_cm3": 7.78, "volume_Å3_per_atom": 17.75, "magnetic_order": "none", "formation_energy_with_spin_orbit_eV_per_atom": -1.41, "band_gap_with_spin_orbit_eV": 0.22, "least_direct_gap_with_spin_orbit_eV": 0.26, "dimensions_of_bonding": 3, "is_polar": true, "nearest_neighbours_Å": {"Bi–O": 2.31, "La–O": 2.4, "Cu–Se": 2.47}, "neighbours": {"La": "4 O at 2.40 Å and 4 Se at 3.24 Å", "Bi": "4 O at 2.31 Å and 4 Se at 3.36 Å", "Cu": "4 Se (2 at 2.47 and 2 at 2.53 Å) and 4 Cu at 2.82 Å [CuSe₄ tetrahedron, angles 104 to 111°]", "O": "2 Bi at 2.31 Å and 2 La at 2.40 Å", "Se1": "4 Cu at 2.47 Å and 4 Bi at 3.36 Å", "Se2": "4 Cu at 2.53 Å and 4 La at 3.24 Å"}, "shortest_distances_of_other_pairs_Å": {"La–Cu": 3.71, "La–Bi": 3.76, "Bi–Cu": 3.84, "La–La": 3.99, "Bi–Bi": 3.99}, "lowest_mixture_of_other_formulas": [{"formula": "BiCuOSe", "space_group": "P4/nmm", "share_of_atoms": 0.5, "formation_energy_eV_per_atom": -0.723, "structure_is_from": "the Materials Project"}, {"formula": "LaCuOSe", "space_group": "P4/nmm", "share_of_atoms": 0.5, "formation_energy_eV_per_atom": -2.223, "structure_is_from": "the Materials Project"}], "energy_above_that_mixture_meV_per_atom": 8}, "structure": {"cell": {"a": 3.994, "c": 8.902}, "sites": [["La", "1a", 0, 0, 0], ["Bi", "1b", 0.5, 0.5, 0.2795], ["Cu", "2c", 0.5, 0, 0.6483], ["O", "2c", 0.5, 0, 0.1498], ["Se", "1a", 0, 0, 0.4843], ["Se", "1b", 0.5, 0.5, 0.8223]], "relaxed_in": "r²SCAN", "before_relaxation": {"source": "a calculated one from the Open Quantum Materials Database", "space_group": "P4mm", "cell": {"a": 3.999, "c": 8.873}, "sites": [["La", "1a", 0, 0, 0], ["Bi", "1b", 0.5, 0.5, 0.2824], ["Cu", "2c", 0.5, 0, 0.6449], ["O", "2c", 0.5, 0, 0.1474], ["Se", "1a", 0, 0, 0.477], ["Se", "1b", 0.5, 0.5, 0.8196]]}}, "notes_on_the_results": {"notes": ["With a gap as narrow as this crystal's, r²SCAN can put the wrong valley lowest, as it does in Ge.", "Through its 4 O and 4 Se, La shares faces with 4 La, edges with 4 Bi and 4 Cu, and corners with 4 La and 8 Cu. Through its 4 O and 4 Se, Bi shares faces with 4 Bi, edges with 4 La and 4 Cu, and corners with 4 Bi and 8 Cu. Through its 4 Se, Cu shares edges with 2 La, 2 Bi and 4 Cu, and corners with 4 La, 4 Bi and 4 Cu (Cu–Se–Cu 104 to 108°).", "The strongest bonds, judged by their lengths, form layers, but the longer bonds between those, of which the shortest is Bi–Se at 3.36 Å, add up to enough for the network to count as three-dimensional. They wouldn't if all were about 0.1 Å longer, so calling it three-dimensional says little about how firmly the layers hold.", "The formation energy is relative to double hcp La, rhombohedral Bi, fcc Cu, O₂ molecules and trigonal Se.", "No moments survive from a start with parallel spins.", "The band gap is indirect, from Γ to Z. The least direct gap lies at Z."]}, "run_times": {"relaxation_and_ground_state": ["The learned potential PET-MAD, first guess at the structure, which DFT may not use (8 atoms): 11 s on 4 vCPUs (AMD EPYC).", "r²SCAN single point, 3 runs (8 atoms): from 8 s (64 k-points, spin-polarised) to 15 s (512 k-points) on 4 vCPUs (AMD EPYC), summing to 31 s.", "r²SCAN relaxation, 2 runs (8 atoms): 16 s (128 k-points, 7 steps) and 24 s (294 k-points, 5 steps) on 4 vCPUs (AMD EPYC).", "r²SCAN single point with band energies, 2 runs (8 atoms, 192 k-points): 7 s (bands at 13 k-points) and 18 s (bands at 105 k-points) on 4 vCPUs (AMD EPYC).", "r²SCAN+SOC single point with band energies (8 atoms, 100 k-points, bands at 10 k-points): 19 s on 4 vCPUs (AMD EPYC).", "r²SCAN+SOC single point with band energies (8 atoms, 100 k-points, with a search for the band edges over many further k-points): 12 s on 16 vCPUs (AMD EPYC).", "Together these used 12 vCPU-minutes."]}}